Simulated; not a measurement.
{"material": "amorphous SiO₂/largely crystalline HfO₂ with an oxide layer of 50% Li and 50% Mg", "family": "dipole layers between amorphous silica and largely crystalline hafnia", "design": {"dopant": "Li", "codopant": "Mg", "share": 50}, "added_cations_1e14_per_cm2": {"Li": 3.63, "Mg": 3.63}, "method": "Learned potentials made this structure. NEP89 quenched the two films, and PET-MAD relaxed them, and then, with every mass set to 25 u, melted the middle of the stack at 5000 K, held it at 3200 K for 4.5 ps, cooled it to 1400 K in 9 ps and then to 100 K, and relaxed it. r²SCAN at 500 eV (PAW, Γ point, dipole correction) then relaxed it for up to 12 steps, towards 0.12 eV/Å. Atoms tagged 0 stayed where the potentials put them, and those tagged 2 moved as one body. The undoped stacks' and crystalline oxides' values were calculated beforehand in the DFT code, with the same PAW files. A threshold shift is the vacuum step of a blank, which is the same stack with a layer of HfO₂, less this stack's.", "check_against_measurements": "This method missed its check: for six elements, differences between mean shifts were 0.32 V off, where 0.25 was allowed and predicting no change gives 0.44. That supports a large change's direction, and not its size. The other quantities are unchecked. No measured shift was compared for Li.", "limits": "There is no silicon channel, gate metal or fixed charge, and the layer was put at the interface by hand. The potentials have no explicit long-range electrostatics. PET-MAD's energies favour large dipoles more than r²SCAN's do, so it probably exaggerates differences between layers. The slab's free faces can set its gap. The melt's height is fixed by an assumed volume for each oxide, which the added thickness mostly repeats.", "note": "This is one small glass. Its step scatters from glass to glass by 0.6 to 1.2 V, depending on the layer, so only the mean of many is a prediction. A state's shares are as the DFT code divides it among the atoms, and another division would give other shares.", "zero_of_the_shifts": "The blank only adds HfO₂ to HfO₂, which should shift nothing, yet its vacuum step lies 0.26 ± 0.05 V from that of the stack with no layer, for an unknown cause. So the zero of these shifts is unsure by about that much, and those from the blank were mostly more negative than the measured ones.", "threshold_shift_of_all_cells_V": {"mean": -0.678, "standard_error": 0.085, "cells": 128, "mean_from_the_stack_with_no_layer": -0.414}, "r2SCAN": {"vacuum_step_hafnia_less_silica_eV": -0.635, "slab_gap_eV": 3.558, "highest_filled_state_shares": {"Si": 0.0, "O": 0.96, "Hf": 0.04, "Li": 0.0, "Mg": 0.0}, "lowest_empty_state_shares": {"Si": 0.01, "O": 0.43, "Hf": 0.53, "Li": 0.02, "Mg": 0.01}, "threshold_shift_V": -0.761, "largest_force_left_eV_per_angstrom": 0.109, "dopants": {"Li": {"effective_coordination_number": 2.92, "oxygen_bond_angstrom": 1.938, "share_of_its_oxygens_on_Si": 0.46, "share_of_its_oxygens_on_Hf": 0.69}, "Mg": {"effective_coordination_number": 4.73, "oxygen_bond_angstrom": 2.043, "share_of_its_oxygens_on_Si": 0.56, "share_of_its_oxygens_on_Hf": 0.62}}, "Si_O_Si_bridges": 38, "oxygens_on_one_Si": 20, "O_O_bonds": 0}, "structure_from_the_learned_potentials": {"cell_angstrom": [10.5, 10.5, 27.0], "elements": "Si O O Si O O O O O O O O O O Si O O O O Si O Si O Si O O O Si O O Si O Si Si O O O O O Si O O Si Si Si Si Si O O O O O O Si Si O O O Si Si Si Si O O O O O O Si Si O O O O Hf O O Hf Hf O O Hf O O O O O Hf Hf O O Hf Hf O O Hf O O O O O Hf O O O Hf Hf Hf O O Hf O O O Hf O O O O O O O O Hf O Hf Hf Hf Hf O O O O O O O O Hf Hf Hf Hf O O O O Li O Mg Li Mg Li O O O O Mg Li Mg", "tags": "10011111001101001000000010101101100110010001010000011001001111001111100122122122222111111222112121112121222112121222112211221121211122121222111111111111111111", "positions_angstrom": [[5.663, 5.99, 9.558], [6.033, 1.217, 6.097], [3.886, 8.082, 8.413], [2.046, 4.18, 15.028], [0.819, 2.893, 10.821], [7.231, 7.083, 12.312], [6.58, 4.739, 13.332], [6.349, 4.939, 10.693], [4.447, 2.524, 7.824], [1.002, 2.716, 5.06], [1.828, 5.694, 11.204], [8.726, 4.893, 11.846], [8.086, 0.843, 7.783], [1.422, 7.782, 9.532], [3.244, 1.565, 8.353], [6.092, 9.52, 7.629], [10.392, 7.068, 11.668], [9.304, 9.105, 7.832], [6.905, 5.936, 5.826], [1.547, 9.244, 5.664], [5.449, 5.414, 8.076], [9.769, 4.477, 8.293], [0.288, 3.91, 7.193], [2.596, 6.413, 5.787], [8.943, 2.113, 11.433], [10.462, 9.365, 5.385], [8.151, 9.985, 10.181], [6.982, 0.121, 6.799], [0.98, 4.72, 16.127], [4.149, 6.099, 10.179], [2.14, 1.703, 5.675], [9.622, 3.381, 13.925], [3.353, 9.007, 13.77], [4.805, 9.402, 8.6], [7.857, 9.764, 5.731], [9.206, 3.258, 9.157], [2.819, 1.607, 9.887], [8.753, 5.523, 7.603], [1.642, 5.239, 5.189], [3.393, 5.312, 11.353], [5.622, 3.816, 5.924], [9.032, 7.354, 5.768], [8.516, 5.862, 6.039], [9.969, 2.251, 10.164], [4.952, 2.414, 6.273], [9.277, 2.008, 13.102], [9.152, 8.893, 6.197], [4.192, 6.049, 5.768], [2.104, 0.169, 5.123], [2.278, 7.878, 5.082], [9.487, 4.816, 5.178], [3.445, 3.69, 11.105], [10.169, 0.843, 9.378], [5.515, 5.344, 6.44], [2.284, 7.912, 8.164], [5.275, 9.507, 10.155], [2.138, 6.531, 7.342], [2.01, 1.713, 7.311], [8.943, 10.385, 8.821], [2.368, 2.46, 11.172], [0.729, 6.569, 10.349], [7.233, 5.459, 12.005], [3.814, 0.082, 8.191], [1.738, 9.137, 7.268], [0.022, 5.496, 9.372], [10.478, 0.928, 13.069], [6.572, 7.258, 9.456], [4.114, 5.553, 12.749], [5.129, 10.202, 11.629], [0.465, 4.179, 5.603], [3.65, 2.209, 5.326], [6.464, 9.566, 12.427], [7.161, 10.022, 21.873], [1.913, 3.011, 21.891], [9.818, 9.563, 16.35], [1.913, 10.016, 21.879], [4.356, 6.508, 21.94], [10.152, 6.261, 16.574], [5.786, 3.011, 20.399], [9.6, 3.015, 21.937], [7.16, 3.019, 21.867], [0.54, 10.017, 20.407], [9.602, 6.518, 21.931], [3.603, 4.46, 15.493], [3.604, 10.355, 14.739], [1.729, 9.195, 13.693], [0.695, 9.874, 18.141], [7.258, 1.195, 17.838], [7.104, 8.449, 14.134], [1.913, 6.518, 21.889], [4.357, 3.006, 21.935], [0.542, 3.018, 20.416], [1.794, 8.276, 17.871], [1.757, 2.593, 15.189], [9.926, 4.766, 20.121], [6.985, 8.288, 17.722], [1.949, 8.264, 19.927], [0.698, 8.073, 16.131], [8.713, 7.63, 17.019], [0.242, 0.748, 15.762], [7.197, 8.266, 19.922], [1.622, 0.796, 14.128], [9.924, 8.267, 20.115], [0.719, 6.58, 18.262], [1.952, 4.769, 19.934], [8.455, 8.266, 21.504], [3.205, 1.259, 21.512], [10.322, 2.854, 16.432], [0.491, 2.744, 18.169], [7.199, 4.774, 19.918], [4.796, 3.007, 16.687], [4.356, 10.009, 21.937], [9.593, 6.128, 14.487], [9.602, 10.016, 21.93], [8.452, 1.266, 21.501], [7.196, 1.267, 19.915], [5.864, 10.094, 18.25], [3.566, 8.736, 17.236], [9.925, 1.27, 20.117], [4.669, 1.26, 20.116], [8.374, 10.053, 17.672], [6.099, 4.344, 15.861], [4.674, 4.762, 20.124], [3.205, 8.258, 21.513], [6.033, 3.049, 18.246], [5.059, 5.727, 14.456], [8.452, 4.766, 21.504], [4.548, 10.279, 16.554], [5.787, 10.012, 20.405], [8.465, 2.091, 16.596], [8.85, 4.705, 16.756], [3.552, 1.472, 17.122], [1.949, 1.271, 19.927], [4.673, 8.26, 20.122], [6.738, 6.716, 15.006], [7.162, 6.518, 21.883], [5.925, 1.436, 16.168], [0.543, 6.517, 20.412], [5.792, 6.512, 20.41], [3.208, 4.76, 21.517], [10.343, 5.34, 12.904], [8.909, 9.062, 14.547], [4.192, 7.726, 14.278], [6.171, 6.562, 18.192], [7.885, 1.354, 13.518], [0.045, 8.59, 13.048], [2.511, 1.713, 12.569], [7.474, 0.755, 11.675], [1.844, 1.326, 18.095], [7.154, 8.402, 10.778], [5.355, 3.097, 11.222], [3.839, 9.535, 12.296], [5.527, 1.242, 11.493], [6.247, 9.16, 15.865], [1.654, 4.749, 13.602], [7.134, 4.836, 17.872], [7.308, 1.953, 15.07], [7.87, 4.968, 14.949]]}, "structure_after_r2SCAN": {"cell_angstrom": [10.5, 10.5, 27.0], "elements": "Si O O Si O O O O O O O O O O Si O O O O Si O Si O Si O O O Si O O Si O Si Si O O O O O Si O O Si Si Si Si Si O O O O O O Si Si O O O Si Si Si Si O O O O O O Si Si O O O O Hf O O Hf Hf O O Hf O O O O O Hf Hf O O Hf Hf O O Hf O O O O O Hf O O O Hf Hf Hf O O Hf O O O Hf O O O O O O O O Hf O Hf Hf Hf Hf O O O O O O O O Hf Hf Hf Hf O O O O Li O Mg Li Mg Li O O O O Mg Li Mg", "tags": "10011111001101001000000010101101100110010001010000011001001111001111100122122122222111111222112121112121222112121222112211221121211122121222111111111111111111", "positions_angstrom": [[5.618, 5.987, 9.555], [6.033, 1.217, 6.097], [3.886, 8.082, 8.413], [1.977, 4.093, 14.923], [0.764, 2.891, 10.825], [7.191, 7.029, 12.274], [6.53, 4.685, 13.283], [6.279, 4.912, 10.666], [4.447, 2.524, 7.824], [1.002, 2.716, 5.06], [1.788, 5.734, 11.204], [8.668, 4.837, 11.77], [8.086, 0.843, 7.783], [1.401, 7.793, 9.519], [3.244, 1.565, 8.353], [6.092, 9.52, 7.629], [10.304, 7.055, 11.612], [9.304, 9.105, 7.832], [6.905, 5.936, 5.826], [1.547, 9.244, 5.664], [5.449, 5.414, 8.076], [9.769, 4.477, 8.293], [0.288, 3.91, 7.193], [2.596, 6.413, 5.787], [8.867, 2.098, 11.384], [10.462, 9.365, 5.385], [8.13, 9.969, 10.162], [6.982, 0.121, 6.799], [0.905, 4.661, 16.001], [4.09, 6.085, 10.139], [2.14, 1.703, 5.675], [9.568, 3.325, 13.864], [3.243, 8.915, 13.713], [4.805, 9.402, 8.6], [7.857, 9.764, 5.731], [9.181, 3.255, 9.132], [2.78, 1.614, 9.87], [8.753, 5.523, 7.603], [1.642, 5.239, 5.189], [3.343, 5.311, 11.327], [5.622, 3.816, 5.924], [9.032, 7.354, 5.768], [8.516, 5.862, 6.039], [9.926, 2.245, 10.148], [4.952, 2.414, 6.273], [9.218, 1.957, 13.042], [9.152, 8.893, 6.197], [4.192, 6.049, 5.768], [2.104, 0.169, 5.123], [2.278, 7.878, 5.082], [9.487, 4.816, 5.178], [3.376, 3.691, 11.094], [10.157, 0.836, 9.374], [5.515, 5.344, 6.44], [2.284, 7.912, 8.164], [5.273, 9.513, 10.144], [2.138, 6.531, 7.342], [2.01, 1.713, 7.311], [8.935, 10.378, 8.817], [2.315, 2.45, 11.16], [0.695, 6.586, 10.329], [7.183, 5.408, 11.963], [3.814, 0.082, 8.191], [1.738, 9.137, 7.268], [0.029, 5.481, 9.362], [10.419, 0.883, 12.962], [6.52, 7.254, 9.462], [4.086, 5.541, 12.705], [5.072, 10.151, 11.631], [0.465, 4.179, 5.603], [3.65, 2.209, 5.326], [6.428, 9.526, 12.401], [7.081, 9.937, 21.748], [1.833, 2.926, 21.765], [9.762, 9.5, 16.291], [1.833, 9.93, 21.753], [4.277, 6.423, 21.814], [10.087, 6.203, 16.463], [5.706, 2.926, 20.274], [9.521, 2.93, 21.811], [7.081, 2.933, 21.741], [0.46, 9.931, 20.281], [9.522, 6.433, 21.805], [3.526, 4.382, 15.388], [3.496, 10.284, 14.65], [1.628, 9.121, 13.594], [0.629, 9.78, 18.018], [7.164, 1.12, 17.716], [7.084, 8.389, 14.067], [1.833, 6.433, 21.764], [4.277, 2.92, 21.809], [0.463, 2.932, 20.29], [1.735, 8.18, 17.755], [1.693, 2.51, 15.114], [9.846, 4.68, 19.996], [6.908, 8.206, 17.601], [1.869, 8.178, 19.802], [0.64, 8.0, 16.024], [8.651, 7.572, 16.919], [0.153, 0.685, 15.656], [7.118, 8.18, 19.796], [1.538, 0.722, 14.05], [9.844, 8.182, 19.99], [0.657, 6.49, 18.142], [1.872, 4.683, 19.808], [8.376, 8.181, 21.378], [3.125, 1.173, 21.387], [10.237, 2.802, 16.324], [0.408, 2.666, 18.051], [7.119, 4.688, 19.792], [4.699, 2.919, 16.581], [4.276, 9.923, 21.812], [9.538, 6.075, 14.371], [9.522, 9.931, 21.804], [8.372, 1.181, 21.375], [7.116, 1.181, 19.79], [5.78, 10.012, 18.127], [3.501, 8.661, 17.131], [9.845, 1.184, 19.991], [4.589, 1.174, 19.99], [8.288, 9.985, 17.563], [6.029, 4.276, 15.794], [4.595, 4.677, 19.999], [3.125, 8.173, 21.387], [5.929, 2.957, 18.133], [4.992, 5.676, 14.429], [8.373, 4.68, 21.379], [4.475, 10.2, 16.444], [5.707, 9.926, 20.279], [8.378, 2.052, 16.515], [8.78, 4.656, 16.649], [3.479, 1.376, 17.038], [1.869, 1.185, 19.802], [4.593, 8.174, 19.996], [6.672, 6.671, 14.955], [7.082, 6.432, 21.758], [5.835, 1.37, 16.042], [0.463, 6.431, 20.287], [5.712, 6.427, 20.284], [3.128, 4.674, 21.392], [10.297, 5.278, 12.807], [8.884, 8.994, 14.463], [4.041, 7.637, 14.283], [6.087, 6.485, 18.066], [7.832, 1.302, 13.471], [-0.102, 8.504, 13.083], [2.469, 1.666, 12.532], [7.398, 0.728, 11.636], [1.751, 1.226, 17.967], [7.15, 8.382, 10.766], [5.277, 3.075, 11.282], [3.802, 9.412, 12.252], [5.436, 1.207, 11.526], [6.187, 9.114, 15.746], [1.598, 4.63, 13.482], [7.035, 4.745, 17.746], [7.209, 1.965, 14.982], [7.803, 4.935, 14.877]]}, "run_times": ["melt and quench of 2 cells with the learned potential PET-MAD, 64 runs (158 atoms): 2,810 to 4,881 s each on 4 vCPUs (AMD EPYC, Intel Xeon).", "r²SCAN relaxation, 128 runs (158 atoms): 86 to 916 s each on 16 vCPUs (AMD EPYC, Intel Xeon).", "HSE06 single point, 4 runs (158 atoms): 367 to 1,049 s each on 16 vCPUs (AMD EPYC, Intel Xeon)."]}